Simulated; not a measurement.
{"title": "Diffusion of C through RhSi, as an interstitial", "series": ["C in silicides, between the sites", "Light impurities in RhSi, between the sites"], "method": "Plane-wave PAW DFT in VASP 6.6.1, in a neutral periodic cell of the ideal crystal, of fixed size, with no spin–orbit coupling. The supercells have no spin, though PBEsol tested the guest's main structures for a moment. The learned potentials PET-OMat-S 1.0 and PET-MAD-S 1.6 proposed structures and shaped the optimiser's steps, and give none of the values. r²SCAN relaxed them with quicker settings: a coarse 2×2×2 k-mesh, a smearing of 0.2 eV, a cutoff of 400 eV, and softer PAW datasets, some with fewer semicore shells. Those also gave the guest's force constants, by central differences with the host held still. Its final energies are single points at 500 eV, with the recommended or harder datasets, on a 5×5×5 mesh in the coarse mesh's density (Harris's energy), extrapolated from a smearing of 0.1 eV to none. For those each structure was given any symmetry that it had within 0.1 Å, and stretched to those datasets' lattice, which was relaxed at 800 eV. r²SCAN+rVV10, PBEsol and RPBE gave single points at those structures on the coarse mesh, stretched to each one's own lattice (for r²SCAN+rVV10 only to first order, by the pressure), and take r²SCAN's correction for the mesh and its force constants. Each relaxed its own gases and elements.", "search": "Between them the potentials found 23 forms and tried 152 paths. r²SCAN's runs on those that could matter numbered 43 for single points, 5 for relaxations and 12 for searches for saddles. Each new saddle that converged was followed down to its ends. Twenty random cases were searched again, harder and from another seed but with the same potentials. They gave no path that was over 0.02 eV (1%) lower. The guest may push out a host atom that stays near, but the crystal has no other defect. In a real film, grain boundaries are often much faster than the lattice.", "definitions": "A migration barrier is the highest saddle of the lowest path found on which the guest can travel without end in those directions, over its lowest form. Directions are on the conventional cell's three axes. The diffusivity is a lone interstitial's, from harmonic transition-state theory for each hop found, summed over the crystal's network of them. It counts only the guest's own vibrations, and leaves out the host's, tunnelling, recrossing, expansion, melting and changes of phase. The theory fails where a barrier is under a few kT, and an error of 0.1 eV is 0.75 decades at 400 °C. The activation energy and D₀ are those of the tangent to ln D against 1/kT. The permeability is the interstitials' steady flux times a film's thickness, with 1 bar of each named gas on one side and no guest on the other. It assumes a dilute solution, surfaces in equilibrium with the gases, and that no compound of the guest forms, so under a reactive gas it's only a coefficient, to be scaled down to the guest's real activity. A relaxation volume is the defect's swelling of the crystal at a fixed shape: the rise in the cell's pressure times its volume, over the bulk modulus for an even scaling of the perfect crystal. A free crystal's can differ much where the crystal is anisotropic or its atoms shift under pressure, and a small one even in sign. The strain energy is roughly what the even swelling would release, and hasn't been taken off.", "known_errors": "The main method was set against measurements of B, C, N or O in compounds: 1 of its activation energies was off by 8% (0.17 eV too high). That had too few cases for a verdict. Any other quantity here is unchecked. In tests, a still finer mesh moved barriers by up to 0.04 eV (3%) in eight cases, harder datasets at 600 eV by up to 0.01 eV (1%) in six, and a self-consistent density by as much in five. The fine mesh's own correction can be 0.2 eV (about 10%), so the path that the coarse one chose may not be quite the lowest. The cell's size wasn't tested. Relaxation volumes come from the coarse mesh, and were up to 12% off for five interstitials, and probably about 20% for copper's vacancy, though one doubtful test gave 50%. A hop that seemed to lie well under the highest had only one single point, which can miss its top.", "host": {"name": "RhSi", "structure": "MnP type", "space_group": "Pnma (62)", "r²SCAN lattice constants, Å": [5.548, 3.093, 6.38], "r²SCAN bulk modulus, under a uniform stretch with no relaxation, GPa": 228, "supercell": "96 sites, about 11 Å or more from their images", "formation energy, eV per atom": {"r²SCAN": -0.84, "r²SCAN+rVV10": -0.85, "PBEsol": -0.89, "RPBE": -0.8}, "r²SCAN mean Bader charges, e": {"Rh": -0.83, "Si": 0.83}}, "traps": "In r²SCAN, the Rh vacancy binds this guest by 1.75 eV. That vacancy isn't a plain one: with the guest a host atom leaves its site. In r²SCAN, the Si vacancy binds this guest by 2.06 eV. Such traps lower the effective diffusivity, but not the steady permeation by interstitials.", "values": {"migration barrier along [1 0 0], eV": {"static": {"r²SCAN": 1.25, "r²SCAN+rVV10": 1.24, "PBEsol": 1.14, "RPBE": 1.12}, "with zero-point energies": {"r²SCAN": 1.21, "r²SCAN+rVV10": 1.2, "PBEsol": 1.11, "RPBE": 1.08}}, "migration barrier in all three dimensions, eV": {"static": {"r²SCAN": 1.26, "r²SCAN+rVV10": 1.28, "PBEsol": 1.21, "RPBE": 1.12}, "with zero-point energies": {"r²SCAN": 1.24, "r²SCAN+rVV10": 1.25, "PBEsol": 1.18, "RPBE": 1.08}}, "agreement": "r²SCAN, r²SCAN+rVV10, PBEsol and RPBE put the lowest static barrier from 1.11 to 1.25 eV, a spread of 11% of r²SCAN's value.", "diffusivity in the fastest direction": {"direction, in r²SCAN at 400 °C": "along [1 0 0]", "log₁₀ D, with D in m²/s": {"100 °C": {"r²SCAN": -22.5, "r²SCAN+rVV10": -22.3, "PBEsol": -21.0, "RPBE": -20.7}, "400 °C": {"r²SCAN": -15.2, "r²SCAN+rVV10": -15.1, "PBEsol": -14.4, "RPBE": -14.2}, "800 °C": {"r²SCAN": -11.9, "r²SCAN+rVV10": -11.9, "PBEsol": -11.4, "RPBE": -11.3}}, "activation energy at 400 °C, eV": {"r²SCAN": 1.19, "r²SCAN+rVV10": 1.18, "PBEsol": 1.08, "RPBE": 1.06}, "log₁₀ D₀ at 400 °C, with D₀ in m²/s": {"r²SCAN": -6.3, "r²SCAN+rVV10": -6.3, "PBEsol": -6.3, "RPBE": -6.3}}, "diffusivity in the slowest direction": {"direction, in r²SCAN at 400 °C": "along [0 1 0]", "log₁₀ D, with D in m²/s": {"100 °C": {"r²SCAN": -23.5, "r²SCAN+rVV10": -23.7, "PBEsol": -22.3, "RPBE": -21.3}, "400 °C": {"r²SCAN": -15.9, "r²SCAN+rVV10": -16.0, "PBEsol": -15.2, "RPBE": -14.7}, "800 °C": {"r²SCAN": -12.4, "r²SCAN+rVV10": -12.4, "PBEsol": -11.9, "RPBE": -11.6}}, "activation energy at 400 °C, eV": {"r²SCAN": 1.27, "r²SCAN+rVV10": 1.28, "PBEsol": 1.18, "RPBE": 1.1}, "log₁₀ D₀ at 400 °C, with D₀ in m²/s": {"r²SCAN": -6.4, "r²SCAN+rVV10": -6.4, "PBEsol": -6.3, "RPBE": -6.4}}, "log₁₀ of the permeability in the fastest direction, in atoms m⁻¹ s⁻¹": {"under CH₄ and H₂": {"100 °C": {"r²SCAN": -45.0, "r²SCAN+rVV10": -43.9, "PBEsol": -44.5, "RPBE": -43.0}, "400 °C": {"r²SCAN": -12.5, "r²SCAN+rVV10": -11.9, "PBEsol": -12.3, "RPBE": -11.4}, "800 °C": {"r²SCAN": 2.7, "r²SCAN+rVV10": 3.1, "PBEsol": 2.9, "RPBE": 3.4}}}}, "the lowest form, in r²SCAN": {"form": "The guest lies 1.06 Å from the nearest site, which is one of Si. Site with no atom of its own within 0.7 Å: Si (1.1 Å from the guest). An atom of Si (1.8 Å from the guest) lies off the sites, or shares one.", "guest's nearest atoms' distances, Å": {"Si": [1.76, 1.95, 1.95], "Rh": [2.21, 2.21]}, "guest's Bader charge, e": -2.01, "guest's Bader volume, Å³": 11.3, "quanta of the guest's vibrations, meV": [51, 72, 105], "relaxation volume, Å³": 9.3, "strain energy of the fixed cell, eV": 0.05, "atoms around the guest (x y z from it, Å)": "Si 1.74 0.00 0.28; Si -1.05 1.49 -0.71; Si -1.05 -1.49 -0.71; Rh 0.01 -1.57 1.55; Rh 0.01 1.57 1.55; Rh 0.06 0.00 -2.31; Si -1.75 0.00 2.51; Rh -2.77 0.00 -1.69; Rh -2.76 1.56 0.96; Rh -2.76 -1.56 0.96; Si 1.05 -3.15 0.01; Si 1.05 3.15 0.01; Rh 2.90 0.00 -1.71"}, "the highest saddle for travel along [1 0 0], in r²SCAN": {"on a hop in which": "the guest moves 1.45 Å", "form": "The guest lies 1.48 Å from the nearest site, which is one of Rh.", "guest's nearest atoms' distances, Å": {"Rh": [1.89, 2.03, 2.27], "Si": [1.94, 2.06]}, "guest's Bader charge, e": -1.3, "guest's Bader volume, Å³": 9.7, "quanta of the guest's vibrations across the path, meV": [55, 91], "relaxation volume, Å³": 9.5, "strain energy of the fixed cell, eV": 0.05, "atoms around the guest (x y z from it, Å)": "Rh -0.73 -1.70 0.42; Si 1.27 0.45 1.39; Rh -0.55 1.93 0.30; Si -1.67 0.20 -1.18; Rh 1.95 -1.12 -0.25; Si 0.42 -1.29 -2.10; Si 0.43 1.87 -2.00; Rh 2.18 1.92 -0.28; Rh -0.65 0.27 2.86; Si 1.15 -2.94 1.26; Si -2.44 -1.35 2.03"}, "the highest saddle for travel in all three dimensions, in r²SCAN": {"on a hop in which": "the guest moves 1.7 Å", "form": "The guest lies 1.33 Å from the nearest site, which is one of Si.", "guest's nearest atoms' distances, Å": {"Si": [1.77, 1.77], "Rh": [2.12, 2.12]}, "guest's Bader charge, e": -1.7, "guest's Bader volume, Å³": 11.1, "quanta of the guest's vibrations across the path, meV": [58, 114], "relaxation volume, Å³": 11.1, "strain energy of the fixed cell, eV": 0.07, "atoms around the guest (x y z from it, Å)": "Si 1.44 0.80 0.66; Si -1.44 -0.80 -0.66; Rh 0.00 0.83 -1.95; Rh 0.00 -0.83 1.95; Si 1.03 -2.36 0.34; Si -1.03 2.36 -0.34; Rh -0.01 -2.33 -1.91; Rh 0.01 2.33 1.91; Rh 2.82 0.80 -1.29; Rh -2.82 -0.80 1.29; Rh 2.81 -0.97 1.33; Rh -2.81 0.97 -1.33; Si 1.75 -0.77 -2.83; Si -1.75 0.77 2.83"}, "path": {"about": "These hops can be repeated without end, with any steps between forms that differ by under 0.35 Å, which are taken to have no barrier and aren't listed. Energies here are r²SCAN's with the quicker settings, which can be 0.1 eV or more off, over form A, which is the lowest. A form with no energy wasn't fully relaxed in DFT, and its shape may be a learned potential's.", "forms": {"A": {"energy, eV": 0.0, "form": "The guest lies 1.06 Å from the nearest site, which is one of Si. Site with no atom of its own within 0.7 Å: Si (1.1 Å from the guest). An atom of Si (1.8 Å from the guest) lies off the sites, or shares one.", "guest's nearest atoms' distances, Å": {"Si": [1.76, 1.95, 1.95], "Rh": [2.21, 2.21]}}, "B": {"energy, eV": -0.01, "form": "The guest lies 1.43 Å from the nearest site, which is one of Rh.", "guest's nearest atoms' distances, Å": {"Si": [1.85, 1.85, 1.95], "Rh": [1.91, 2.21]}}, "C": {"energy, eV": 1.06, "form": "The guest lies 1.86 Å from the nearest site, which is one of Si.", "guest's nearest atoms' distances, Å": {"Si": [2.02, 2.09, 2.09, 2.35], "Rh": [2.13, 2.13, 2.24, 2.24]}}, "D": {"energy, eV": 1.05, "form": "The guest lies 1.51 Å from the nearest site, which is one of Rh.", "guest's nearest atoms' distances, Å": {"Rh": [1.93, 2.15, 2.21], "Si": [1.94, 1.99, 2.24]}}, "E": {"energy, eV": 0.11, "form": "The guest lies 1.5 Å from the nearest site, which is one of Si.", "guest's nearest atoms' distances, Å": {"Si": [1.83], "Rh": [1.94, 1.94, 2.04]}}}, "hops": [{"from": "B", "to": "A", "top, eV": null, "note": "No saddle was shown to join these forms. The path is a learned potential's or a straight one, which DFT checked only by single points."}, {"from": "A", "to": "C", "in which": "the guest moves 1.32 Å", "top, eV": 1.17}, {"from": "C", "to": "D", "in which": "the guest moves 0.66 Å", "top, eV": 1.11}, {"from": "D", "to": "E", "in which": "the guest moves 1.45 Å", "top, eV": 1.25}, {"from": "E", "to": "C", "in which": "the guest moves 1.97 Å", "top, eV": 1.14}, {"from": "C", "to": "A", "in which": "the guest moves 1.32 Å", "top, eV": 1.17}, {"from": "A", "to": "B", "top, eV": null, "note": "No saddle was shown to join these forms. The path is a learned potential's or a straight one, which DFT checked only by single points."}]}, "run_times": ["a perfect crystal, relaxed in r²SCAN in VASP, 5 runs (1 to 8 atoms): 68 to 798 s each on 32 vCPUs (AMD EPYC, Intel Xeon).", "a perfect crystal, relaxed in PBEsol in VASP, 4 runs (1 to 8 atoms): 35 to 871 s each on 32 vCPUs (AMD EPYC).", "a perfect crystal, relaxed in RPBE in VASP, 4 runs (1 to 8 atoms): 33 to 581 s each on 32 vCPUs (AMD EPYC, Intel Xeon).", "a perfect crystal, relaxed in r²SCAN+rVV10 in VASP, 4 runs (1 to 8 atoms): 68 to 952 s each on 32 vCPUs (AMD EPYC).", "a reference gas, relaxed in r²SCAN in VASP, with its vibrations, 2 runs (2 to 5 atoms): 197 to 443 s each on 16 vCPUs (AMD EPYC).", "a reference gas, relaxed in PBEsol in VASP, with its vibrations, 2 runs (2 to 5 atoms): 195 to 223 s each on 16 vCPUs (AMD EPYC).", "a reference gas, relaxed in RPBE in VASP, with its vibrations, 2 runs (2 to 5 atoms): 90 to 269 s each on 16 vCPUs (AMD EPYC, Intel Xeon).", "a reference gas, relaxed in r²SCAN+rVV10 in VASP, with its vibrations, 2 runs (2 to 5 atoms): 550 to 2,214 s each on 16 vCPUs (AMD EPYC).", "single points in r²SCAN and r²SCAN+rVV10 in VASP, with Bader charges by critic2, and r²SCAN's levels on the fine mesh, 10 runs (96 to 97 atoms): 2,313 to 7,111 s each on 32 vCPUs (AMD EPYC, Intel Xeon).", "a PBEsol single point in VASP, on the coarse mesh, 10 runs (96 to 97 atoms): 413 to 665 s each on 16 vCPUs (AMD EPYC, Intel Xeon).", "a RPBE single point in VASP, on the coarse mesh, 10 runs (96 to 97 atoms): 440 to 657 s each on 16 vCPUs (AMD EPYC, Intel Xeon).", "a search for forms and paths with the learned potential PET-OMat-S 1.0, which only proposes structures (97 atoms): 708 s on 8 vCPUs (Intel Xeon).", "a search for forms and paths with the learned potential PET-MAD-S 1.6, which only proposes structures (97 atoms): 855 s on 8 vCPUs (Intel Xeon).", "the choice of the next runs, with any further paths from the learned potential PET-OMat-S 1.0, 13 runs: 2 to 72 s each on 4 vCPUs (AMD EPYC, Intel Xeon).", "a r²SCAN single point in VASP, to screen a proposed structure, 43 runs (97 atoms): 290 to 1,181 s each on 16 vCPUs (AMD EPYC, Intel Xeon).", "a r²SCAN relaxation in VASP, with the guest's force constants, 5 runs (97 atoms): 990 to 2,434 s each on 32 vCPUs (AMD EPYC, Intel Xeon).", "a r²SCAN search for a saddle in VASP, with the guest's force constants and a descent to its ends, 12 runs (97 atoms): 1,741 to 7,613 s each on 32 vCPUs (AMD EPYC, Intel Xeon).", "PBEsol single points in VASP, with and without spin, 2 runs (97 atoms): 1,048 to 1,182 s each on 16 vCPUs (AMD EPYC, Intel Xeon)."]}